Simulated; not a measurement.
{"material": "rutile TiO₂ with 1 Al for Ti and 1 Sb for Ti in 8 formula units, in the lowest arrangement found, stress-free", "wanted": "its permittivity, soft modes and gap, as a capacitor's dielectric", "series": ["rutile TiO₂ with 1 Al for Ti in 8 formula units, made neutral, in the lowest arrangement found, stress-free: what makes it neutral changes", "rutile TiO₂ with 1 Al for Ti and 1 M for Ti in 8 formula units, in the lowest arrangement found, stress-free: M changes", "rutile TiO₂ with n times 1 Al for Ti and 1 Sb for Ti, in the lowest arrangement found, stress-free: the share changes", "rutile TiO₂ with 1 M for Ti and 1 Sb for Ti in 8 formula units, in the lowest arrangement found, stress-free: M changes"], "method": "Plane-wave PAW DFT in VASP 6.6.1 (a patched build, r10), at 0 K and without spin, in a neutral periodic cell, Ti₆AlSbO₁₆. It has a cutoff of 600 eV, mostly the GW potentials, a correction for Pulay stress, and 16 k-points, moved a quarter of a step off Γ. The learned potential PET-MAD relaxed all 4 distinct arrangements of the added and missing atoms. It then searched for distortions from 37 shaken starts, and PBEsol relaxed its lowest 3 minima and went on from the lowest. Each functional relaxed the atoms and the lattice itself, and went on downhill wherever a vibration at Γ was unstable, alone or with a strain, whose stiffness was taken from the learned potential. So only distortions with this cell's period were tried. Force constants are by central differences: along all 69 directions in PBEsol, and along the soft and polar ones (11 in r²SCAN+rVV10 and 11 in the LDA) in the others, with PBEsol's between the rest. Optical permittivities and Born charges are by perturbation theory, which VASP doesn't have for meta-GGAs. So each permittivity that is labelled r²SCAN+rVV10 has that functional's structure and forces, but PBEsol's optical part and Born charges on that structure. For fields of 1 MV/cm, the atoms are relaxed at fixed strain under the field's forces on their zero-field Born charges, with the symmetry that the field leaves. Gaps are on a finer mesh through Γ. A hybrid's is for the r²SCAN+rVV10 structure, as PBEsol's gap there plus the hybrid's change from it on a coarse mesh. The dielectric-dependent hybrid is PBE0 with its share of exact exchange set to 1 over PBEsol's mean optical permittivity there.", "definitions": "Permittivities are relative and at fixed strain, for one domain with classical ions at 0 K, and have no part from moving walls, hopping defects or carriers. a, b and c are the conventional axes of the ideal rutile structure, as this cell deforms them. Where it shears them, values along a, b and c are along the three perpendicular directions that lie nearest to them. A mean is a third of the trace. A numerical range is for every force constant being 0.1 eV/Å² stiffer or softer, and a permittivity is given as over a value where a direction that carries a dipole is too flat to resolve. The permittivity between two fields is the change in electric displacement over the change in field, each applied to the relaxed cell. An axis's soft mode is the lowest transverse vibration that gives at least a tenth of the ions' permittivity along it, or else the one that gives most. Where several give about a tenth, a slight change in the forces can change which that is. A negative frequency is an imaginary one. A polar distortion is one that allows a polarisation which the ions on their ideal sites wouldn't, and may be only a dopant's off-centring. Shifts are from the nearest ideal sites, less the anions' mean shift. Their polarisation has no part from the electrons, and includes that of the atoms that move around a dopant or vacancy, which isn't ferroelectricity. Space groups hold within 0.012 Å, and coordinations are Hoppe's effective ones. A cell's framework is the bonds of the cations on Ti's sites, up to 1.3 times each one's mean length. The cell counts as its phase while it keeps most of the ideal framework's bonds, gains few others, and keeps roughly its shape, so it may be tilted, distorted, or rebuilt around a dopant.", "known_errors": ["Against measurements, where the first method is judged by marks that were set beforehand. In these checks alone, a cell with any polar distortion counts as having a 1/ε of 0, since none of the measured crystals is ferroelectric.", "1/ε of rutile, anatase, SnO₂ and GeO₂ at room temperature, in r²SCAN+rVV10, PBEsol and the LDA: 7 values are off by a mean 27%, 31% and 21%, or with signs −23%, −31% and −19% (mark 20%). That misses.", "1/ε of rutile, titanates and BaZrO₃ under 50 K, in r²SCAN+rVV10, PBEsol and the LDA: 6 values are off by a mean 32%, 49% and 31%, or with signs −27%, −49% and −2.7% (mark 20%). That misses.", "1/ε between undoped oxides or their axes, in r²SCAN+rVV10, PBEsol and the LDA: 20 changes are off by 23%, 24% and 26% of their mean size (mark 50%); the sign is right in 20, 20 and 20 of 20 (mark 80%). That passes. Scored again afterwards, with each polar cell's own permittivity: 20 changes are off by 24%, 26% and 26% of their mean size; the sign is right in 20, 19 and 20 of 20.", "1/ε with doping or alloying, in rutile, perovskites and MgO, where Al in rutile has only a sign, in r²SCAN+rVV10, PBEsol and the LDA: 7 changes are off by 132%, 122% and 136% of their mean size (mark 50%); the sign is right in 8, 5 and 7 of 10 (mark 80%). That misses. Scored again afterwards, with each polar cell's own permittivity: 7 changes are off by 62%, 72% and 63% of their mean size; the sign is right in 8, 6 and 7 of 10.", "SrTiO₃'s permittivity between ±1 MV/cm at room temperature, from a fit that is probably extrapolated, and which of two directions in rutile a field lowers more, in r²SCAN+rVV10, PBEsol and the LDA: 1 value is off by 39%, 54% and 17%, or with signs 39%, 54% and 17% (mark 30%); the sign is right in 1, 1 and 1 of 1 (mark 100%). That misses.", "Undoped oxides' soft modes at room temperature, in r²SCAN+rVV10, PBEsol and the LDA: 11 values are off by a mean 17%, 27% and 15%, or with signs −14%, −27% and −9% (mark 15%). That misses.", "Undoped oxides' lattice constants at room temperature, in r²SCAN+rVV10, PBEsol and the LDA: 12 values are off by a mean 0.2%, 0.3% and 1.2%, or with signs −0.2%, −0.3% and −1.2% (mark 0.5%). That passes.", "Undoped oxides' optical permittivity, which for the first method is PBEsol's on its structure, in r²SCAN+rVV10, PBEsol and the LDA: 7 values are off by a mean 15%, 16% and 15%, or with signs 15%, 16% and 15% (mark 10%). That misses.", "Undoped oxides' gaps, mostly optical ones, in HSE06, the dielectric-dependent hybrid, r²SCAN+rVV10, PBEsol and the LDA: 18 values are off by a mean 8%, 6%, 29%, 42% and 40%, or with signs −2.6%, 3.0%, −29%, −42% and −40% (mark 10%); 11 changes are off by 38%, 20%, 38%, 48% and 43% of their mean size (mark 50%); the sign is right in 10, 11, 10, 9 and 10 of 11 (mark 80%). That passes.", "Undoped rutile TiO₂ is much too soft here. Its permittivity in r²SCAN+rVV10 is about 270 along a and 440 along c, against a measured 90 and 167 at room temperature, and 115 and 251 at 4 K (Samara and Peercy). So it probably turns polar too readily with strain or dopants. In PBEsol even the stress-free crystal distorts, by its vibration at (½, ½, ¼), which the real one doesn't.", "A ferroelectric cell's permittivity is that of one frozen domain. So a dopant or strain that makes it more polar can lower it here, and yet raise it at room temperature, by bringing the Curie point nearer. No such permittivity has a check against measurements.", "A finer k-mesh moved a soft mode's force constant by up to 0.1 eV/Å² in rutile, anatase and SrTiO₃, which is about 3% of a permittivity of 100, and 30% of one of 1,000. Equivalent axes can differ by as much. Four cases were repeated whole on finer meshes, which moved their gaps by under 1%.", "In the first 63 repeats in Quantum ESPRESSO, with other potentials, PBEsol's 1/ε differed by a median 3%. Soft crystals differed more: KTaO₃'s permittivity was about 330 here and 2,500 there, and BaO's 109 and 75.", "A doped cell is one arrangement, and not an average over them. So the arrangement, and the cell's shape, can decide the sign of a change, and of a trend with the share.", "The learned potential slightly favours polar forms. Of the first 135 cells that were searched again from another seed, two ended lower, by 1 and 4 meV per formula unit. "], "doubts": ["Some of these results are doubtful; see the notes after them."], "mean_static_permittivity": {"PBEsol": 163, "LDA": 101}, "principal_static_permittivities": {"PBEsol": [107, 139, 244], "LDA": [74.0, 101, 128]}, "its_share_of_the_ions'_permittivity": {"PBEsol": [0.33, 0.33, 0.15], "LDA": [0.22, 0.22, 0.64]}, "the_cell's_lowest_and_highest_optical_vibration_per_cm": {"PBEsol": [33, 801]}, "gap_eV": {"PBEsol": 1.84, "LDA": 1.83, "HSE06": 3.49, "dielectric-dependent hybrid": 3.3}, "dielectric-dependent_hybrid's_share_of_exact_exchange": 0.152, "space_group": {"r²SCAN+rVV10": "Imm2, whose arrangement is itself polar", "PBEsol": "Cm, with a polar distortion", "LDA": "Imm2, whose arrangement is itself polar"}, "a_b_c_A": {"PBEsol": [4.588, 4.588, 2.956], "LDA": [4.547, 4.547, 2.935]}, "angles_deg": {"PBEsol": [90.0, 90.0, 89.9], "LDA": [90.0, 90.0, 89.9]}, "volume_per_formula_unit_A3": {"PBEsol": 31.1, "LDA": 30.34}, "polarisation_of_the_ions'_shifts_by_formal_charges_uC_per_cm2": {"PBEsol": 6.4, "LDA": 5.8}, "changes": {"from": "rutile TiO₂, stress-free", "1000 over the mean static permittivity": {"PBEsol": 4.0, "LDA": 5.8, "methods_agree_on_the_sign": "yes"}, "the gap, in eV": {"PBEsol": -0.03, "LDA": -0.01, "HSE06": 0.09, "dielectric-dependent hybrid": 0.3, "methods_agree_on_the_sign": "no"}}, "notes_on_the_results": {"doubts": ["The cell has a polar distortion in PBEsol but not in r²SCAN+rVV10 and the LDA, so their static permittivities may lie on opposite sides of a polar instability.", "In PBEsol the cell is polar, so its permittivity may be a frozen ferroelectric's, and far from that at room temperature."]}, "run_times": ["a search with the learned potential PET-MAD, 4 runs (24 atoms): 76 to 131 s each on 16 vCPUs (AMD EPYC).", "PBEsol relaxation in VASP, 21 runs (24 atoms): 44 to 673 s each on 16 vCPUs (AMD EPYC, Intel Xeon).", "PBEsol forces on displaced atoms in VASP, 9 runs (24 atoms): 651 to 1,049 s each on 16 vCPUs (AMD EPYC, Intel Xeon).", "r²SCAN+rVV10 relaxation in VASP, 5 runs (24 atoms): 346 to 1,219 s each on 16 vCPUs (AMD EPYC, Intel Xeon).", "PBEsol permittivity and Born charges by perturbation theory in VASP, 3 runs (24 atoms): 847 to 1,471 s each on 16 vCPUs (AMD EPYC, Intel Xeon).", "r²SCAN+rVV10 forces on displaced atoms in VASP, 5 runs (24 atoms): 614 to 1,551 s each on 16 vCPUs (AMD EPYC, Intel Xeon).", "r²SCAN+rVV10 relaxation under constant forces in VASP, 2 runs (24 atoms): 938 to 1,125 s each on 16 vCPUs (AMD EPYC, Intel Xeon).", "r²SCAN+rVV10 levels on a fine mesh in VASP (24 atoms): 373 s on 16 vCPUs (Intel Xeon).", "PBEsol relaxation under constant forces in VASP, 2 runs (24 atoms): 331 to 479 s each on 16 vCPUs (AMD EPYC, Intel Xeon).", "PBEsol levels on a fine mesh in VASP, 5 runs (24 atoms): 185 to 418 s each on 16 vCPUs (AMD EPYC, Intel Xeon).", "LDA relaxation in VASP, 4 runs (24 atoms): 69 to 620 s each on 16 vCPUs (AMD EPYC, Intel Xeon).", "LDA forces on displaced atoms in VASP, 3 runs (24 atoms): 108 to 606 s each on 16 vCPUs (AMD EPYC, Intel Xeon).", "LDA permittivity and Born charges by perturbation theory in VASP (24 atoms): 1,246 s on 16 vCPUs (AMD EPYC).", "LDA relaxation under constant forces in VASP, 2 runs (24 atoms): 274 to 286 s each on 16 vCPUs (AMD EPYC).", "LDA levels on a fine mesh in VASP (24 atoms): 250 s on 16 vCPUs (AMD EPYC).", "HSE06 single point in VASP, 4 runs (24 atoms): 484 to 819 s each on 32 vCPUs (AMD EPYC).", "dielectric-dependent hybrid single point in VASP (24 atoms): 604 s on 32 vCPUs (AMD EPYC).", "a search with the learned potential PET-MAD, 2 runs (24 atoms): 83 to 92 s each on 32 vCPUs (AMD EPYC, Intel Xeon)."]}